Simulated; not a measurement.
{"formula": "LaCeO2Te", "space_group": "I4mm", "property": "effective masses", "method": {"name": "r²SCAN without spin–orbit coupling or phonons, as the bare bands' conductivity masses, averaged over each edge's carriers at 300 K", "program": "The DFT code and BoltzTraP2 26.3.1", "known_error": "We have no test on magnets or on bands as narrow as its holes', whose masses depend strongly on the functional, and whose real carriers often hop as small polarons."}, "notes": ["A carrier's mass is the harmonic mean over directions.", "The distance to the next band is the least at one k-point, among the states within 0.1 eV of the edge.", "The masses are averaged over magnetic domains.", "A density-of-states mass is that of one band with both spins which would hold as many carriers.", "Spin–orbit coupling on its heavy atoms can change the masses markedly.", "The moments are held in their order, which a real crystal may have lost at 300 K. Another order, even of nearly the same energy, can halve or double a heavy mass.", "Coordinates of k are in the reciprocal axes of the conventional cell.", "The remaining notes are on the crystal's structure and ground state.", "r²SCAN leaves the 4f electron of trivalent Ce at the Fermi level, which can make an insulator a metal. A partly filled 4f shell has several states in r²SCAN, and a calculation can end in one that is up to 0.1 eV per atom above the lowest.", "Beside the open 4f shell of trivalent Ce, Eu or Yb, the gap in r²SCAN usually opens at the 4f levels, and was 4 to 8 times too narrow in our tests on five oxides.", "r²SCAN can choose the wrong magnetic order, or give one to a crystal that really has none."], "caution": "Some of these results are doubtful; see the notes after them.", "structure": {"cell": {"a": 4.105, "c": 13.071}, "sites": [["La", "2a", 0, 0, 0], ["Ce", "2a", 0, 0, 0.3177], ["O", "4b", 0, 0.5, 0.4069], ["Te", "2a", 0, 0, 0.6591]], "relaxed_in": "r²SCAN", "starting_structure": "a calculated one from the Open Quantum Materials Database"}, "values": {"electron_mass_mₑ": 2.0, "electron_masses_by_direction_mₑ": {"in the ab plane": 1.5, "along c": 6.5}, "electron_density_of_states_mass_mₑ": 1.2, "effective_density_of_conduction_states_at_300_K_per_cm3": 3.2e+19, "conduction_bottom_at": "zone-boundary point k = (0, 0, 1)", "distance_to_the_next_conduction_band_of_its_spin_eV": 0.2, "distance_to_the_conduction_bottom_of_the_other_spin_eV": 0.51, "hole_mass_mₑ": 33, "hole_masses_by_direction_mₑ": {"in the ab plane": 42, "along c": 22}, "hole_density_of_states_mass_mₑ": 16, "effective_density_of_valence_states_at_300_K_per_cm3": 1.6e+21, "valence_top_at": "near k = (0.18, 0, 0.66)", "distance_to_the_next_valence_band_of_its_spin_eV": 1.24, "distance_to_the_valence_top_of_the_other_spin_eV": 1.3}, "ground_state": {"method": "r²SCAN", "program": "dft", "energy_above_hull_meV_per_atom": 1, "magnetic_order": "ferromagnetic", "kind_of_order_is_decided_in_this_method": false}, "notes_on_the_results": {"notes": ["HSE06 puts the conduction bottom at zone-boundary point k = (0.5, 0.5, 0), so the electrons' masses may differ from these.", "HSE06 puts the valence top at Γ, so the holes' masses may differ from these.", "The gap of these bands, 0.63 eV, is well under HSE06's, 2.72, so their edges may be other states than the real ones, or have other shapes.", "The conduction band may be cerium's 4f, which r²SCAN misplaces.", "The remaining notes are on the crystal's structure and ground state.", "The magnetic order is undecided, since an order that lay near or below parallel spins in rougher runs has no final run on this structure.", "A distortion to a lower symmetry strains the crystal by up to 0.3% and shifts atoms by up to 0.03 Å, which is averaged out in the structure that is given."]}, "run_times": {"this_property": ["r²SCAN single point with band energies, 5 runs (5 atoms, 405 k-points, spin-polarised): from 37 s (bands at 137 k-points) to 1.8 min (bands at 320 k-points) on 16 vCPUs, summing to 5.9 min.", "r²SCAN single point with band energies (5 atoms, 405 k-points, bands at 1 k-point, spin-polarised): 4.9 min on 4 vCPUs (Intel Xeon).", "BoltzTraP2, band interpolation and Boltzmann transport (5 atoms, 4 bands, 311 irreducible k-points): 8 s on 4 vCPUs (AMD EPYC).", "Together these used 1.9 vCPU-hours."]}}